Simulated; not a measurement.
{"material": "amorphous Si₁O₁.₂₂N₀.₅₂ on InAlAs₂", "family": "amorphous insulators on silicon, germanium and other cubic channels", "design": {"channel": "InAlAs2", "host": "Si", "guest": null, "share": 0.2, "nitrogen": 0.3}, "what": "one periodic stack of amorphous Si₁O₁.₂₂N₀.₅₂ and InAlAs₂(001), with two interfaces", "formula": "Al24In24As40N36O82Si62", "method": "A stack is periodic, with two abrupt interfaces on InAlAs₂(001), and has no native oxide, interlayer, hydrogen or fixed charge. Both of the channel's faces end in Al and In. The insulator has just enough extra anions to take the electrons of the faces' cut bonds. The channel is an unstrained, ordered cell of eight atoms, and not a random alloy. The insulator was melted and quenched between the faces by the learned potential PET-MAD, with every mass set to 25 u, under restraints that keep the channel whole, its back bonds free of anions, the anions apart and the film unpolarised. Then r²SCAN relaxed it for up to about eight steps at one k-point, with the channel's inner planes held, and lined up the two sides by the potentials at their atoms. The insulator's edges are medians over 6 cells of the glass alone, which PET-MAD quenched and r²SCAN relaxed. They are from PBE0 with 1/ε∞ of exact exchange, in one snapshot of PET-MAD's zero-point and 300 K vibrations. The channel's edges are HSE06's at r²SCAN's lattice, with the valence edge raised as spin–orbit coupling raises r²SCAN's. The code is our DFT code, but for the channel's lattice and spin–orbit shift and the glass's ε∞, which are VASP's.", "check_against_measurements": {"summary": "This method failed its check, against internal photoemission from one group on 12 channels and photoemission from seven groups on silicon. Between channels, a change in the insulator's conduction edge over the channel's valence edge was 0.68 eV off (root mean square), where 0.5 was allowed and predicting no change gives 0.70. A change of insulator was 0.69 eV off for electrons, against 0.64, and 0.87 for holes, against 0.92. Without silica, both were about twice as far off as predicting no change. Against internal photoemission, the conduction edges of insulators other than silica lay 0.5 eV too low on silicon, on average, and 0.5 eV too high on germanium. Barriers for holes were 0.7 eV too high on average, and Al₂O₃'s and HfO₂'s on silicon 0.9 to 2.3 eV too high. Nine of the alloy channels weren't compared, SiGe among them. The channel's gap, which the barrier for electrons subtracts, is unchecked, as are the density, the permittivity and the bonds.", "properties": {}}, "caveats": ["The potential feels no long-range field, and it sets where the ions near the interface end up, and so the interface's dipole. Melting eight pairs again in r²SCAN moved their mean barriers by up to 0.7 eV, and the standard errors leave that out.", "A stack has a gap if r²SCAN gives it over 0.3 eV at its one k-point. The others are averaged in, and the mean is unsound if they are the majority.", "By our own rule, a cell is partly crystallised if its cations' strongest Bragg peak is over half a perfect crystal's. Glassy ones have 0.15 to 0.4 of it, and some lie between.", "The hybrid's gaps of these glasses can miss those of real films by about 2 eV either way. Silica's is 9.9 eV against a measured 8.9 (Afanas'ev and Stesmans, 2000)."], "this_stack": {"electron_barrier_ev": 3.003, "hole_barrier_ev": 2.211, "r2scan_gap_at_one_k_point_ev": 0.792}, "mean_of_all_stacks": {"electron_barrier_ev": 2.611, "hole_barrier_ev": 2.604, "percent_with_a_gap": 90.0}, "partly_crystallised": false, "strongest_bragg_peak_of_the_cations": 0.209, "mean_atom_of_the_channel_faces": {"bonds_to_insulator_anions": 2.0, "bonds_to_insulator_cations": 0.312, "bonds_along_the_face": 0.0, "share_with_under_four_bonds": 0.188}, "largest_force_left_ev_angstrom": 0.205, "quench_ps": 13.8, "structure_from_learned_potential": {"lattice_angstrom": [[11.771, 0.0, 0.0], [0.0, 11.771, 0.0], [0.0, 0.0, 33.237]], "sites_fractional": [["Al", 0.9983, 0.9974, 0.4393], ["In", 0.2573, 0.2782, 0.4294], ["Al", 0.9543, 0.491, 0.4428], ["In", 0.2494, 0.7408, 0.4409], ["Al", 0.5163, 0.0152, 0.4521], ["In", 0.8186, 0.2408, 0.459], ["Al", 0.5291, 0.5263, 0.4466], ["In", 0.7487, 0.7354, 0.438], ["As", 0.0978, 0.3903, 0.3971], ["As", 0.3911, 0.123, 0.4012], ["As", 0.1114, 0.865, 0.3975], ["As", 0.3983, 0.63, 0.3978], ["As", 0.6221, 0.3628, 0.4089], ["As", 0.8937, 0.1315, 0.3966], ["As", 0.6089, 0.8784, 0.4028], ["As", 0.873, 0.6166, 0.3902], ["Al", 0.0019, 0.2547, 0.3525], ["In", 0.2499, 0.9978, 0.3559], ["Al", 0.9969, 0.7472, 0.3526], ["In", 0.2538, 0.5067, 0.3544], ["Al", 0.5057, 0.255, 0.3577], ["In", 0.7483, 0.0012, 0.3566], ["Al", 0.5039, 0.7554, 0.3537], ["In", 0.7311, 0.4827, 0.3543], ["As", 0.1142, 0.125, 0.3099], ["As", 0.3858, 0.375, 0.3099], ["As", 0.1142, 0.625, 0.3099], ["As", 0.3858, 0.875, 0.3099], ["As", 0.6142, 0.125, 0.3099], ["As", 0.8858, 0.375, 0.3099], ["As", 0.6142, 0.625, 0.3099], ["As", 0.8858, 0.875, 0.3099], ["Al", 0.0, 0.0, 0.2656], ["In", 0.25, 0.25, 0.2656], ["Al", 0.0, 0.5, 0.2656], ["In", 0.25, 0.75, 0.2656], ["Al", 0.5, 0.0, 0.2656], ["In", 0.75, 0.25, 0.2656], ["Al", 0.5, 0.5, 0.2656], ["In", 0.75, 0.75, 0.2656], ["As", 0.1142, 0.375, 0.2213], ["As", 0.3858, 0.125, 0.2213], ["As", 0.1142, 0.875, 0.2213], ["As", 0.3858, 0.625, 0.2213], ["As", 0.6142, 0.375, 0.2213], ["As", 0.8858, 0.125, 0.2213], ["As", 0.6142, 0.875, 0.2213], ["As", 0.8858, 0.625, 0.2213], ["Al", 0.0, 0.25, 0.1771], ["In", 0.25, 0.0, 0.1771], ["Al", 0.0, 0.75, 0.1771], ["In", 0.25, 0.5, 0.1771], ["Al", 0.5, 0.25, 0.1771], ["In", 0.75, 0.0, 0.1771], ["Al", 0.5, 0.75, 0.1771], ["In", 0.75, 0.5, 0.1771], ["As", 0.1142, 0.125, 0.1328], ["As", 0.3858, 0.375, 0.1328], ["As", 0.1142, 0.625, 0.1328], ["As", 0.3858, 0.875, 0.1328], ["As", 0.6142, 0.125, 0.1328], ["As", 0.8858, 0.375, 0.1328], ["As", 0.6142, 0.625, 0.1328], ["As", 0.8858, 0.875, 0.1328], ["Al", 0.0064, 0.9943, 0.0897], ["In", 0.2537, 0.2452, 0.088], ["Al", 0.9984, 0.5001, 0.0871], ["In", 0.2609, 0.74, 0.0869], ["Al", 0.4889, 0.0135, 0.0912], ["In", 0.7465, 0.2557, 0.0887], ["Al", 0.5033, 0.4931, 0.0896], ["In", 0.74, 0.7637, 0.092], ["As", 0.1209, 0.3667, 0.0395], ["As", 0.4098, 0.1471, 0.0434], ["As", 0.1219, 0.8759, 0.0386], ["As", 0.4062, 0.6122, 0.0373], ["As", 0.6134, 0.376, 0.0408], ["As", 0.8993, 0.1189, 0.0385], ["As", 0.6099, 0.8983, 0.0503], ["As", 0.8752, 0.6376, 0.0518], ["Al", 0.035, 0.2185, 0.9931], ["In", 0.3018, 0.9914, 0.0066], ["Al", 0.9799, 0.7412, 0.0003], ["In", 0.2951, 0.4454, 0.9998], ["Al", 0.5324, 0.2879, 0.9788], ["In", 0.7085, 0.0465, 0.0046], ["Al", 0.5603, 0.7966, 0.9889], ["In", 0.7066, 0.5574, 0.0098], ["O", 0.7125, 0.14, 0.8821], ["O", 0.9853, 0.4007, 0.5502], ["Si", 0.0523, 0.17, 0.6015], ["O", 0.0664, 0.7066, 0.6521], ["Si", 0.4116, 0.3055, 0.8351], ["N", 0.9471, 0.5144, 0.8221], ["Si", 0.4899, 0.7444, 0.6666], ["N", 0.2576, 0.6649, 0.5654], ["Si", 0.0126, 0.4233, 0.5971], ["N", 0.4007, 0.3611, 0.9601], ["O", 0.8252, 0.4945, 0.6918], ["N", 0.8283, 0.1349, 0.5166], ["O", 0.4398, 0.5248, 0.894], ["Si", 0.6369, 0.8503, 0.5552], ["O", 0.827, 0.887, 0.6359], ["O", 0.3172, 0.144, 0.6856], ["O", 0.8644, 0.5711, 0.5344], ["N", 0.3073, 0.045, 0.9466], ["Si", 0.1947, 0.2207, 0.8027], ["N", 0.6216, 0.8049, 0.6605], ["O", 0.4804, 0.6107, 0.6808], ["O", 0.6597, 0.9514, 0.7258], ["Si", 0.9267, 0.4978, 0.7248], ["O", 0.0506, 0.7129, 0.5336], ["Si", 0.2337, 0.8834, 0.868], ["N", 0.3407, 0.3886, 0.4708], ["O", 0.2228, 0.182, 0.7574], ["Si", 0.6411, 0.0792, 0.921], ["O", 0.9948, 0.3004, 0.9518], ["O", 0.7559, 0.3849, 0.5512], ["N", 0.3734, 0.5004, 0.611], ["Si", 0.3092, 0.3181, 0.5135], ["O", 0.5311, 0.6542, 0.0051], ["Si", 0.8885, 0.6444, 0.8015], ["N", 0.1389, 0.9945, 0.8849], ["Si", 0.02, 0.4992, 0.866], ["Si", 0.4355, 0.3722, 0.6222], ["O", 0.9381, 0.943, 0.538], ["Si", 0.1951, 0.4501, 0.7036], ["O", 0.9344, 0.7782, 0.7997], ["Si", 0.6511, 0.441, 0.5769], ["O", 0.1422, 0.5608, 0.8726], ["Si", 0.8449, 0.8991, 0.5057], ["O", 0.1486, 0.7736, 0.8552], ["N", 0.3394, 0.8594, 0.8986], ["N", 0.2109, 0.602, 0.4846], ["Si", 0.7643, 0.1548, 0.6547], ["Si", 0.807, 0.5325, 0.6454], ["N", 0.7109, 0.9361, 0.5228], ["N", 0.7334, 0.9902, 0.9438], ["O", 0.5197, 0.0254, 0.9073], ["O", 0.04, 0.3659, 0.8761], ["N", 0.6021, 0.0279, 0.8022], ["Si", 0.1787, 0.0723, 0.9279], ["O", 0.6702, 0.1646, 0.7546], ["O", 0.9526, 0.1631, 0.884], ["Si", 0.3249, 0.9215, 0.5179], ["Si", 0.5708, 0.043, 0.6154], ["O", 0.5712, 0.9336, 0.5864], ["N", 0.7681, 0.6569, 0.8331], ["Si", 0.9412, 0.6621, 0.5106], ["O", 0.1611, 0.2041, 0.9101], ["O", 0.2528, 0.0381, 0.5264], ["Si", 0.4267, 0.5563, 0.845], ["N", 0.3886, 0.7264, 0.6303], ["O", 0.8026, 0.6684, 0.6454], ["N", 0.5383, 0.3469, 0.583], ["O", 0.4325, 0.9573, 0.4896], ["O", 0.6973, 0.7742, 0.9693], ["O", 0.214, 0.8281, 0.6936], ["O", 0.8368, 0.9924, 0.7691], ["N", 0.2466, 0.5637, 0.676], ["O", 0.6026, 0.8158, 0.8692], ["Si", 0.37, 0.5899, 0.6512], ["Si", 0.5735, 0.9151, 0.691], ["N", 0.3463, 0.6735, 0.8367], ["N", 0.6884, 0.4689, 0.6265], ["O", 0.8933, 0.6081, 0.7539], ["Si", 0.2396, 0.4589, 0.7927], ["N", 0.1288, 0.5045, 0.6085], ["O", 0.6382, 0.0908, 0.4679], ["O", 0.1608, 0.1449, 0.6303], ["O", 0.445, 0.1446, 0.7513], ["N", 0.8761, 0.3988, 0.4773], ["O", 0.524, 0.2607, 0.811], ["N", 0.0547, 0.5014, 0.6984], ["Si", 0.683, 0.5411, 0.8338], ["O", 0.3196, 0.7691, 0.7617], ["O", 0.1548, 0.3526, 0.8032], ["O", 0.0946, 0.1453, 0.8221], ["O", 0.5972, 0.386, 0.9361], ["Si", 0.7043, 0.0307, 0.7626], ["O", 0.2929, 0.9022, 0.8229], ["Si", 0.7882, 0.8575, 0.9461], ["O", 0.7154, 0.7716, 0.5839], ["O", 0.2997, 0.9822, 0.7397], ["Si", 0.873, 0.904, 0.8053], ["Si", 0.5086, 0.2183, 0.5626], ["O", 0.6992, 0.0975, 0.617], ["O", 0.276, 0.44, 0.5405], ["N", 0.9338, 0.0809, 0.6038], ["N", 0.016, 0.623, 0.9708], ["O", 0.7341, 0.4525, 0.8011], ["N", 0.0582, 0.147, 0.5503], ["Si", 0.9175, 0.9863, 0.6428], ["O", 0.1996, 0.328, 0.6812], ["Si", 0.3694, 0.7952, 0.8067], ["O", 0.8049, 0.3218, 0.907], ["O", 0.5028, 0.8268, 0.8022], ["N", 0.7475, 0.8783, 0.8263], ["O", 0.9155, 0.4958, 0.6193], ["Si", 0.3219, 0.1148, 0.733], ["N", 0.4505, 0.8451, 0.7016], ["O", 0.9543, 0.9765, 0.8352], ["O", 0.0169, 0.2969, 0.6159], ["Si", 0.6012, 0.8973, 0.8261], ["Si", 0.0403, 0.2667, 0.9083], ["Si", 0.9274, 0.079, 0.5497], ["Si", 0.7242, 0.4289, 0.9196], ["Si", 0.407, 0.9505, 0.9265], ["O", 0.8464, 0.2832, 0.8293], ["O", 0.3111, 0.2129, 0.829], ["N", 0.3609, 0.4398, 0.8222], ["Si", 0.6339, 0.3657, 0.6583], ["N", 0.4982, 0.3646, 0.6667], ["Si", 0.7366, 0.7762, 0.8618], ["Si", 0.2521, 0.2257, 0.6542], ["Si", 0.3197, 0.8552, 0.7234], ["O", 0.4585, 0.8894, 0.9689], ["O", 0.4777, 0.1304, 0.5987], ["N", 0.9149, 0.8693, 0.9744], ["N", 0.7865, 0.5094, 0.9552], ["Si", 0.5511, 0.1542, 0.7817], ["N", 0.0771, 0.0772, 0.968], ["O", 0.1996, 0.8492, 0.6141], ["Si", 0.1483, 0.1156, 0.5124], ["Si", 0.74, 0.7822, 0.6318], ["O", 0.8119, 0.7922, 0.9027], ["Si", 0.8671, 0.4337, 0.5265], ["O", 0.4524, 0.3085, 0.8816], ["O", 0.6124, 0.1676, 0.9606], ["O", 0.6437, 0.6154, 0.4717], ["O", 0.8425, 0.7601, 0.5017], ["O", 0.9306, 0.5442, 0.8988], ["N", 0.24, 0.8209, 0.4984], ["Si", 0.6949, 0.0801, 0.5127], ["Si", 0.1292, 0.8308, 0.6553], ["O", 0.3624, 0.8738, 0.5627], ["Si", 0.3215, 0.5188, 0.492], ["O", 0.912, 0.388, 0.7562], ["Si", 0.8642, 0.4023, 0.8021], ["Si", 0.3067, 0.7816, 0.5931], ["O", 0.0338, 0.9303, 0.6595], ["O", 0.8778, 0.9323, 0.4601], ["Si", 0.2555, 0.526, 0.5823], ["Si", 0.2011, 0.6523, 0.8419], ["O", 0.2632, 0.4443, 0.7453], ["Si", 0.4611, 0.4039, 0.9166], ["O", 0.0828, 0.0705, 0.4731], ["O", 0.5447, 0.0235, 0.6626], ["O", 0.6856, 0.4875, 0.8784], ["O", 0.177, 0.5812, 0.7995], ["Si", 0.8183, 0.2253, 0.8729], ["Si", 0.187, 0.7025, 0.521], ["Si", 0.917, 0.5626, 0.9461], ["O", 0.9845, 0.6137, 0.4688], ["O", 0.618, 0.5563, 0.5531], ["O", 0.8554, 0.0727, 0.676], ["O", 0.3286, 0.2822, 0.6186], ["N", 0.731, 0.2748, 0.6723], ["Si", 0.1115, 0.5776, 0.6559], ["O", 0.5517, 0.5706, 0.8253], ["O", 0.3989, 0.2353, 0.5339], ["Si", 0.5694, 0.628, 0.5153], ["N", 0.4547, 0.5652, 0.4955], ["Si", 0.0421, 0.0614, 0.8552], ["Si", 0.9956, 0.9782, 0.9918], ["O", 0.5626, 0.7601, 0.529], ["O", 0.203, 0.24, 0.4989], ["O", 0.6097, 0.1552, 0.54]]}, "structure_after_r2scan": {"lattice_angstrom": [[11.771, 0.0, 0.0], [0.0, 11.771, 0.0], [0.0, 0.0, 33.237]], "sites_fractional": [["Al", 0.9982, 0.9956, 0.4408], ["In", 0.2555, 0.2737, 0.4301], ["Al", 0.9597, 0.4926, 0.4429], ["In", 0.2502, 0.7369, 0.441], ["Al", 0.5164, 0.013, 0.451], ["In", 0.8137, 0.2433, 0.4581], ["Al", 0.5328, 0.5277, 0.4448], ["In", 0.7515, 0.7388, 0.4387], ["As", 0.0991, 0.3877, 0.3972], ["As", 0.3909, 0.1224, 0.4011], ["As", 0.111, 0.8634, 0.3985], ["As", 0.3994, 0.6294, 0.3972], ["As", 0.6235, 0.3607, 0.4095], ["As", 0.894, 0.1291, 0.3973], ["As", 0.6092, 0.8762, 0.4023], ["As", 0.8742, 0.6183, 0.3909], ["Al", 0.0011, 0.253, 0.3526], ["In", 0.2486, 0.9967, 0.3561], ["Al", 0.9972, 0.7475, 0.3526], ["In", 0.2536, 0.5054, 0.3545], ["Al", 0.5055, 0.2545, 0.3575], ["In", 0.7485, 0.0005, 0.3568], ["Al", 0.5043, 0.7546, 0.3531], ["In", 0.7326, 0.4837, 0.3548], ["As", 0.1142, 0.125, 0.3099], ["As", 0.3858, 0.375, 0.3099], ["As", 0.1142, 0.625, 0.3099], ["As", 0.3858, 0.875, 0.3099], ["As", 0.6142, 0.125, 0.3099], ["As", 0.8858, 0.375, 0.3099], ["As", 0.6142, 0.625, 0.3099], ["As", 0.8858, 0.875, 0.3099], ["Al", 0.0, 0.0, 0.2656], ["In", 0.25, 0.25, 0.2656], ["Al", 0.0, 0.5, 0.2656], ["In", 0.25, 0.75, 0.2656], ["Al", 0.5, 0.0, 0.2656], ["In", 0.75, 0.25, 0.2656], ["Al", 0.5, 0.5, 0.2656], ["In", 0.75, 0.75, 0.2656], ["As", 0.1142, 0.375, 0.2213], ["As", 0.3858, 0.125, 0.2213], ["As", 0.1142, 0.875, 0.2213], ["As", 0.3858, 0.625, 0.2213], ["As", 0.6142, 0.375, 0.2213], ["As", 0.8858, 0.125, 0.2213], ["As", 0.6142, 0.875, 0.2213], ["As", 0.8858, 0.625, 0.2213], ["Al", 0.0, 0.25, 0.1771], ["In", 0.25, 0.0, 0.1771], ["Al", 0.0, 0.75, 0.1771], ["In", 0.25, 0.5, 0.1771], ["Al", 0.5, 0.25, 0.1771], ["In", 0.75, 0.0, 0.1771], ["Al", 0.5, 0.75, 0.1771], ["In", 0.75, 0.5, 0.1771], ["As", 0.1142, 0.125, 0.1328], ["As", 0.3858, 0.375, 0.1328], ["As", 0.1142, 0.625, 0.1328], ["As", 0.3858, 0.875, 0.1328], ["As", 0.6142, 0.125, 0.1328], ["As", 0.8858, 0.375, 0.1328], ["As", 0.6142, 0.625, 0.1328], ["As", 0.8858, 0.875, 0.1328], ["Al", 0.0065, 0.9951, 0.0889], ["In", 0.2554, 0.2455, 0.087], ["Al", 0.0015, 0.4987, 0.0854], ["In", 0.2676, 0.724, 0.0892], ["Al", 0.4956, 0.0059, 0.0895], ["In", 0.7432, 0.259, 0.0886], ["Al", 0.4951, 0.5023, 0.0867], ["In", 0.743, 0.7602, 0.0909], ["As", 0.1274, 0.3687, 0.0376], ["As", 0.4172, 0.1473, 0.044], ["As", 0.1254, 0.8764, 0.04], ["As", 0.4045, 0.6332, 0.0378], ["As", 0.6165, 0.38, 0.0409], ["As", 0.9031, 0.1164, 0.037], ["As", 0.6053, 0.8813, 0.0468], ["As", 0.8803, 0.6378, 0.0497], ["Al", 0.042, 0.2199, 0.9923], ["In", 0.306, 0.9937, 0.0067], ["Al", 0.9902, 0.7425, 0.9983], ["In", 0.311, 0.4591, 0.0015], ["Al", 0.5439, 0.292, 0.9777], ["In", 0.7123, 0.033, 0.0038], ["Al", 0.5791, 0.7784, 0.978], ["In", 0.713, 0.5578, 0.0058], ["O", 0.7237, 0.1428, 0.88], ["O", 0.9904, 0.3977, 0.5496], ["Si", 0.0535, 0.1719, 0.6038], ["O", 0.074, 0.705, 0.652], ["Si", 0.4247, 0.3089, 0.8349], ["N", 0.9604, 0.5161, 0.8209], ["Si", 0.5009, 0.7442, 0.6653], ["N", 0.2669, 0.6604, 0.5648], ["Si", 0.0187, 0.4248, 0.5963], ["N", 0.414, 0.3704, 0.9606], ["O", 0.8328, 0.4858, 0.6904], ["N", 0.8267, 0.1329, 0.5166], ["O", 0.4531, 0.529, 0.8927], ["Si", 0.6341, 0.8457, 0.5546], ["O", 0.8501, 0.8673, 0.6307], ["O", 0.3246, 0.1424, 0.6853], ["O", 0.8689, 0.5673, 0.5344], ["N", 0.3201, 0.0421, 0.9465], ["Si", 0.2079, 0.2231, 0.8024], ["N", 0.6324, 0.8066, 0.6593], ["O", 0.49, 0.6106, 0.6801], ["O", 0.6669, 0.9491, 0.7262], ["Si", 0.934, 0.4946, 0.7235], ["O", 0.0558, 0.7075, 0.5349], ["Si", 0.245, 0.885, 0.8669], ["N", 0.3388, 0.3811, 0.4715], ["O", 0.2342, 0.1814, 0.7573], ["Si", 0.6534, 0.0844, 0.9199], ["O", 0.0062, 0.3003, 0.9502], ["O", 0.7593, 0.3799, 0.5482], ["N", 0.3823, 0.4962, 0.6115], ["Si", 0.3073, 0.3131, 0.5145], ["O", 0.5693, 0.6332, 0.9833], ["Si", 0.901, 0.6459, 0.7995], ["N", 0.15, 0.9957, 0.8843], ["Si", 0.0343, 0.4999, 0.8647], ["Si", 0.4457, 0.367, 0.6222], ["O", 0.9308, 0.9435, 0.5427], ["Si", 0.2043, 0.4508, 0.7032], ["O", 0.9464, 0.7801, 0.7962], ["Si", 0.6559, 0.4369, 0.5747], ["O", 0.1581, 0.5591, 0.871], ["Si", 0.8443, 0.8971, 0.5082], ["O", 0.1607, 0.7735, 0.8546], ["N", 0.3529, 0.8632, 0.8963], ["N", 0.2137, 0.597, 0.4846], ["Si", 0.7973, 0.1381, 0.6405], ["Si", 0.8113, 0.5255, 0.6442], ["N", 0.7081, 0.9328, 0.5223], ["N", 0.7515, 0.9999, 0.942], ["O", 0.5329, 0.0299, 0.9055], ["O", 0.0534, 0.3661, 0.8748], ["N", 0.6167, 0.0333, 0.8013], ["Si", 0.1918, 0.0729, 0.9274], ["O", 0.6808, 0.1677, 0.7523], ["O", 0.9648, 0.1631, 0.8827], ["Si", 0.3246, 0.9193, 0.5171], ["Si", 0.5774, 0.0363, 0.6137], ["O", 0.5636, 0.925, 0.5855], ["N", 0.7822, 0.6602, 0.8314], ["Si", 0.9452, 0.6607, 0.5117], ["O", 0.1743, 0.2046, 0.9095], ["O", 0.2517, 0.0346, 0.5267], ["Si", 0.4406, 0.5595, 0.844], ["N", 0.3999, 0.7238, 0.6287], ["O", 0.801, 0.6605, 0.6454], ["N", 0.5425, 0.344, 0.5807], ["O", 0.4303, 0.9568, 0.4881], ["O", 0.7247, 0.7859, 0.9669], ["O", 0.2249, 0.8259, 0.6931], ["O", 0.8494, 0.9964, 0.7661], ["N", 0.2545, 0.5638, 0.675], ["O", 0.6189, 0.8217, 0.8675], ["Si", 0.3796, 0.5888, 0.6507], ["Si", 0.5841, 0.9164, 0.69], ["N", 0.3594, 0.6762, 0.8355], ["N", 0.6956, 0.4628, 0.6237], ["O", 0.9015, 0.6061, 0.7521], ["Si", 0.2532, 0.4613, 0.7918], ["N", 0.1367, 0.5026, 0.6077], ["O", 0.6416, 0.0853, 0.4657], ["O", 0.1629, 0.1458, 0.6315], ["O", 0.4562, 0.1465, 0.7506], ["N", 0.882, 0.3975, 0.4762], ["O", 0.5362, 0.2633, 0.8103], ["N", 0.0633, 0.5006, 0.6977], ["Si", 0.6967, 0.5444, 0.8333], ["O", 0.3326, 0.7695, 0.7608], ["O", 0.1681, 0.3551, 0.8022], ["O", 0.108, 0.1479, 0.8219], ["O", 0.6111, 0.3875, 0.9349], ["Si", 0.7161, 0.0343, 0.7605], ["O", 0.3003, 0.9039, 0.8211], ["Si", 0.8098, 0.8682, 0.9424], ["O", 0.7156, 0.7675, 0.5825], ["O", 0.3122, 0.9819, 0.7389], ["Si", 0.886, 0.9068, 0.8019], ["Si", 0.5096, 0.2149, 0.5616], ["O", 0.7094, 0.0743, 0.6091], ["O", 0.2813, 0.4371, 0.541], ["N", 0.9234, 0.0921, 0.6087], ["N", 0.0311, 0.6204, 0.9716], ["O", 0.7472, 0.4544, 0.8008], ["N", 0.0562, 0.1369, 0.5537], ["Si", 0.9247, 0.972, 0.6448], ["O", 0.2079, 0.3279, 0.6811], ["Si", 0.3804, 0.7984, 0.8059], ["O", 0.8178, 0.3232, 0.9046], ["O", 0.5127, 0.8339, 0.8014], ["N", 0.7604, 0.8805, 0.8225], ["O", 0.924, 0.4998, 0.6184], ["Si", 0.3332, 0.1148, 0.7328], ["N", 0.4605, 0.8452, 0.6996], ["O", 0.9682, 0.9784, 0.8321], ["O", 0.0214, 0.2998, 0.6162], ["Si", 0.6147, 0.902, 0.8242], ["Si", 0.0533, 0.2668, 0.907], ["Si", 0.9213, 0.081, 0.5512], ["Si", 0.7385, 0.43, 0.9184], ["Si", 0.423, 0.9509, 0.925], ["O", 0.8609, 0.2835, 0.8276], ["O", 0.3239, 0.2162, 0.8288], ["N", 0.3742, 0.4428, 0.8212], ["Si", 0.6502, 0.3463, 0.6523], ["N", 0.5164, 0.3509, 0.6647], ["Si", 0.7523, 0.7818, 0.8593], ["Si", 0.2592, 0.2248, 0.6545], ["Si", 0.3316, 0.8552, 0.7226], ["O", 0.4827, 0.8849, 0.9639], ["O", 0.4859, 0.1271, 0.5981], ["N", 0.9355, 0.873, 0.9709], ["N", 0.8061, 0.5021, 0.9547], ["Si", 0.5637, 0.1578, 0.7805], ["N", 0.0912, 0.0804, 0.9681], ["O", 0.2087, 0.8444, 0.6135], ["Si", 0.146, 0.112, 0.5145], ["Si", 0.7475, 0.7762, 0.6299], ["O", 0.8313, 0.8044, 0.8986], ["Si", 0.8724, 0.4307, 0.5256], ["O", 0.4645, 0.3138, 0.8814], ["O", 0.6211, 0.17, 0.9596], ["O", 0.6452, 0.6155, 0.4701], ["O", 0.8459, 0.7585, 0.5044], ["O", 0.9493, 0.5478, 0.8984], ["N", 0.24, 0.8174, 0.4981], ["Si", 0.6938, 0.0765, 0.5114], ["Si", 0.1407, 0.8267, 0.655], ["O", 0.3652, 0.8708, 0.561], ["Si", 0.3239, 0.5128, 0.4918], ["O", 0.9225, 0.3866, 0.7552], ["Si", 0.8769, 0.4037, 0.8012], ["Si", 0.3154, 0.7779, 0.592], ["O", 0.0477, 0.9296, 0.6588], ["O", 0.8804, 0.9289, 0.4626], ["Si", 0.2647, 0.5227, 0.5827], ["Si", 0.2147, 0.6534, 0.8408], ["O", 0.2755, 0.4451, 0.7442], ["Si", 0.4737, 0.4103, 0.9166], ["O", 0.0792, 0.0688, 0.4754], ["O", 0.5572, 0.0244, 0.6615], ["O", 0.7003, 0.4937, 0.8782], ["O", 0.1905, 0.5837, 0.7981], ["Si", 0.8305, 0.226, 0.871], ["Si", 0.1915, 0.6977, 0.5213], ["Si", 0.9341, 0.5589, 0.9459], ["O", 0.9865, 0.616, 0.469], ["O", 0.6218, 0.5524, 0.5509], ["O", 0.8488, 0.0494, 0.6752], ["O", 0.3355, 0.2794, 0.6187], ["N", 0.7546, 0.2583, 0.657], ["Si", 0.1186, 0.5753, 0.6552], ["O", 0.5658, 0.5739, 0.8244], ["O", 0.3951, 0.2294, 0.535], ["Si", 0.5705, 0.624, 0.5139], ["N", 0.4571, 0.5603, 0.4934], ["Si", 0.054, 0.0619, 0.854], ["Si", 0.0106, 0.98, 0.9915], ["O", 0.5614, 0.7557, 0.5277], ["O", 0.1966, 0.2384, 0.5023], ["O", 0.6053, 0.1544, 0.5357]]}, "definitions": "The barrier for holes is the channel's valence edge less the insulator's, and that for electrons is the insulator's conduction edge less the channel's. By our own rule, the glass's valence edge passes over one filled level for every 20 anions, which in oxides usually puts it 0.2 to 0.7 eV under the highest, and with nitrogen can put it further. Its conduction edge passes over up to as many empty levels that are spread over fewer than ten atoms.", "run_times": ["r²SCAN and HSE06 on the channel's crystal in our DFT code (8 atoms): 322 s on 16 vCPUs (Intel Xeon).", "melt, quench and vibrations of the glass with PET-MAD, 6 runs (118 atoms): 2,823 to 2,901 s each on 4 vCPUs (AMD EPYC).", "r²SCAN relaxation of the glass in our DFT code, 6 runs (118 atoms): 81 to 374 s each on 16 vCPUs (AMD EPYC, Intel Xeon).", "levels of the glass in our DFT code, once with HSE06 and twice with dielectric-dependent PBE0, 6 runs (118 atoms): 159 to 203 s each on 16 vCPUs (AMD EPYC).", "melt and quench of the insulator on the channel with PET-MAD, 10 runs (268 atoms): 621 to 1,804 s each on 16 vCPUs (AMD EPYC, Intel Xeon).", "r²SCAN relaxation of the stack in our DFT code, 10 runs (268 atoms): 190 to 486 s each on 16 vCPUs (AMD EPYC, Intel Xeon)."]}